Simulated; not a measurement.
{"formula": "Pd12Cu6Bi", "space_group": "R-3", "property": "relaxed structure and formation energy", "method": {"name": "r²SCAN", "program": "our DFT code", "known_error": "On alloys and other crystals with few anions or none in our tests, it missed measured formation enthalpies by 0.05 eV per atom and volumes by 1.5% on average. Its competing phases and elements may have used any of our builds. Put on one zero, their energies agreed within 0.13 meV per atom in nine of ten, but about one magnetic run in fifty ended in another state."}, "notes": ["A learned potential took the relaxation's first steps, and DFT finished it. No distortion of lower symmetry was looked for, except any that an order of spins or orbitals brings, so the crystal may be unstable against one.", "The values with spin–orbit coupling rest on a further run, with no atom moved. All the others leave it out. In our tests on six compounds, our DFT code and VASP differed by 0.01 eV per atom on average in the coupling's effect on the formation energy.", "The hull is built from a list of measured and predicted phases of these elements, in the same method. Most of those were relaxed by a learned potential and then loosely by DFT, which in a few left the potential's cell as it was.", "In our tests the cohesive energies of 22 transition metals missed by 0.4 eV per atom on average, and a compound carries its elements' errors in proportion.", "Without spin–orbit coupling, which lowers free atoms of Tl, Pb, Bi and Po, the cohesive energy is too high.", "The states at the Fermi level are averaged over about 0.1 eV.", "A label such as Pd1 counts that element's sites, in the structure's order.", "The formation energy is relative to fcc Pd (ferromagnetic in r²SCAN, unlike the real metal; the moments lower that metal by about 10 meV per Pd atom), fcc Cu and rhombohedral Bi.", "Our list of phases has no other structure of this formula, so none was compared."], "values": {"formation_energy_eV_per_atom": -0.099, "energy_above_hull_meV_per_atom": 42, "cohesive_energy_eV_per_atom": 4.04, "band_gap_eV": 0.0, "states_at_fermi_level_per_eV_per_atom": 0.62, "unenhanced_sommerfeld_coefficient_mJ_per_K2_per_mol_of_atoms": 1.47, "density_g_per_cm3": 11.32, "volume_Å3_per_atom": 14.42, "magnetic_order": "none", "formation_energy_with_spin_orbit_eV_per_atom": -0.086, "band_gap_with_spin_orbit_eV": 0.0, "states_at_fermi_level_with_spin_orbit_per_eV_per_atom": 0.62, "dimensions_of_bonding": 3, "is_polar": false, "nearest_neighbours_Å": {"Pd–Pd": 2.64, "Pd–Cu": 2.65, "Pd–Bi": 2.8}, "neighbours": {"Pd1": "7 Pd at 2.64 to 2.87 Å, 4 Cu at 2.65 to 2.79 Å and 1 Bi at 2.81 Å [cuboctahedron]", "Pd2": "6 Pd at 2.64 to 2.87 Å, 5 Cu at 2.67 to 2.73 Å and 1 Bi at 2.80 Å [cuboctahedron]", "Cu": "9 Pd at 2.65 to 2.79 Å and 3 Cu (2 at 2.73 and 1 at 2.77 Å) [cuboctahedron]", "Bi": "12 Pd (6 at 2.80 and 6 at 2.81 Å) [cuboctahedron]"}, "shortest_distances_of_other_pairs_Å": {"Cu–Bi": 3.84}, "lowest_mixture_of_other_formulas": [{"formula": "PdCu", "space_group": "Pm-3m", "share_of_atoms": 0.632, "formation_energy_eV_per_atom": -0.124, "structure_is_from": "the Materials Project"}, {"formula": "Pd13Bi2", "space_group": "P-1", "share_of_atoms": 0.263, "formation_energy_eV_per_atom": -0.161, "structure_is_from": "our own calculations"}, {"formula": "Pd5Bi", "space_group": "C2/m", "share_of_atoms": 0.105, "formation_energy_eV_per_atom": -0.195, "structure_is_from": "Alexandria"}], "energy_above_that_mixture_meV_per_atom": 42}, "structure": {"cell": {"a": 11.88, "c": 6.725}, "sites": [["Pd", "18f", 0.011, 0.1427, 0.6595], ["Pd", "18f", 0.0629, 0.5591, 0.6724], ["Cu", "18f", 0.0332, 0.2798, 0.3282], ["Bi", "3a", 0, 0, 0]], "relaxed_in": "r²SCAN", "before_relaxation": {"source": "a calculated one from the Alexandria database", "space_group": "R-3", "cell": {"a": 12.009, "c": 6.819}, "sites": [["Pd", "18f", 0.0114, 0.1426, 0.6596], ["Pd", "18f", 0.0632, 0.5594, 0.672], ["Cu", "18f", 0.0333, 0.2795, 0.3283], ["Bi", "3a", 0, 0, 0]]}}, "notes_on_the_results": {"notes": ["No lower state came from starting with parallel spins."]}, "run_times": {"relaxation_and_ground_state": ["The learned potential PET-MAD, first guess at the structure, which DFT may not use (19 atoms): 13 s on 4 vCPUs (Intel Xeon).", "Our DFT code, r²SCAN single point, 2 runs (19 atoms): 32 s (135 k-points, light settings) and 34 s (32 k-points, spin-polarised) on 4 vCPUs (Intel Xeon).", "Our DFT code, r²SCAN single point, 3 runs (19 atoms): from 12 s (392 k-points) to 28 s (135 k-points, spin-polarised, light settings) on 16 vCPUs, summing to 63 s.", "Our DFT code, r²SCAN relaxation (19 atoms, 175 k-points, 5 steps): 10 s on 16 vCPUs (AMD EPYC).", "Our DFT code, r²SCAN single point with band energies (19 atoms, 200 k-points, bands at 154 k-points): 78 s on 16 vCPUs (Intel Xeon).", "Our DFT code, r²SCAN single point with density of states (19 atoms, 80 k-points, 640-point k-mesh for the density of states): 22 s on 16 vCPUs (Intel Xeon).", "Our DFT code, r²SCAN+SOC single point with density of states (19 atoms, 80 k-points, 640-point k-mesh for the density of states): 85 s on 16 vCPUs (Intel Xeon).", "Together these used 74 vCPU-minutes."]}}